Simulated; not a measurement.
{"property": "capture of carriers at a defect's level", "host": "monoclinic HfO₂", "formula": "HfO2", "space_group": "P2_1/c", "defect": "P on a site of O", "symbol": "P_O", "level": "(+3/+2)", "lies_on": "site 1 of O's 2 kinds (4 Hf at a mean 2.20 Å in the crystal)", "method": "Every value is calculated by DFT, and not measured, in our plane-wave PAW DFT code. Each is under its method's name: the screened hybrid HSE06; DD-r²SCAN, which is r²SCAN with a share of 1/ε∞ = 0.22 of unscreened exact exchange; the middle-range hybrid HISS; or plain r²SCAN, whose gap is too narrow. The cell has 144 sites, on r²SCAN's lattice, with one mean-value k-point and smooth cutoffs centred on 510 eV (HSE06 and HISS) and 540 eV (DD-r²SCAN and r²SCAN). Each charge's start came from a search of many sites, shapes and spins in r²SCAN and HSE06. HSE06 relaxed those starts. To find two states that a downhill path joins, one charge's structure is then given the other charge and relaxed. Each method relaxed both states at those spins, and followed each along the line through the minima, with closed shells kept unpolarised. Lower electronic states were searched for at both minima's structures, and not at the other points. The points take a looser SCF tolerance than the default, which moved a test's energy by under 0.2 meV. Where the carrier leaves its orbital on the defect, the difference of the two curves is extended as a straight line. Levels have Kumagai and Oba's correction (Phys. Rev. B 89, 195205), and count from that method's own band edges. The ions beyond the cell are added, as a second vibration that a point charge displaces, to the relaxation energies, Huang–Rhys factors, light, barriers and cross-sections. Cross-sections follow Alkauskas, Yan and Van de Walle (Phys. Rev. B 90, 075202), on each method's anharmonic curves. All take HSE06's electron–phonon coupling with the bands within 26 meV of the edge, uncorrected for the cell's charge, and a point charge's Sommerfeld factor at HSE06's harmonic mean mass. That analysis is by our own code. There is no spin–orbit coupling, dispersion term, vibrational entropy or narrowing of the gap by vibrations.", "lab_check": {"result": "This kind missed most of the marks that were set before it was compared with measurements. Only its levels passed. The figures are HSE06's, mostly for Si, Ge and GaN, and no gate oxide or silicon nitride was checked.", "levels": "Passed in HSE06 and DD-r²SCAN, and missed in the other two. 55 of 57 were found, and missed by 0.13 eV on average (10% of the gap), and by up to 0.67. DD-r²SCAN's missed by 0.13, HISS's by 0.18 and r²SCAN's by 0.28. Differences within a host missed by 0.14 eV, which is 90% of their mean size, though those over 0.2 eV had the right sign in 93% of pairs. The only three in oxides (Ga₂O₃ and ZnO) were all about 0.4 eV too shallow (34 to 71% of their depth). HSE06's gaps of GaN and AlN are 8% too narrow, and the other hybrids' 5 to 16% too wide. Oxides' gaps may be further off.", "relaxation_energies": "Missed. 20 were too large by 0.17 eV on average (53% of the measured mean), as an offset and not a factor, and the other hybrids' were larger still. In GaN about 0.07 eV of that comes from how the measured ones are defined. Changes within a host were good to 28%, and those over 0.1 eV had the right sign in 96% of pairs. Ten phonon energies were 37% too low, largely as they leave out the ions beyond the cell.", "light": "Missed. All 16 energies were too low, by 0.45 eV on average (17%; DD-r²SCAN's missed by 12% and HISS's by 11%) and by up to 1.3 in ZnO, though changes over 0.2 eV within a host all had the right sign. Ten widths in GaN were within 11% on average, but their order was unreliable.", "cross_sections": "Missed badly. 30 of 44 got a value. The 16 that release under three times their relaxation energy were off by a median factor of 10, and by up to 10⁵. The other 14 were off by a median factor of about 6,000, and by up to 10¹⁰ or more, nearly all too low, as were all 7 at attractive centres.", "barriers": "Missed. The cross-sections' own had a value for only 11, which missed by 0.02 eV on average, or as much as their size. Of the 16 classical barriers on the curves, 8 were under 0.1 eV, and the rest were 0.12 to 2.3 eV. So a high barrier or a small cross-section here doesn't show that the real capture is slow."}, "known_error": "A random sample, of 69 levels of 25 defects, was repeated in HSE06 in a cell about twice as large, at one k-point. In gaps over 2 eV the levels moved by 0.3% of the gap on average, the relaxation energies by 1.5% of their mean and the barriers by 5% of theirs. In narrower gaps those were 1.3%, 7% and 27%, the last mostly in a few cases. Cross-sections typically moved under twofold, but at worst by over 10⁵ (in Ge). By the later, fuller set of those repeats, about one in nine distances between the minima, and one in seven Huang–Rhys factors, moved by 10% or more. Searching 26 crossings in all coordinates changed their barriers by about 20% of their mean, and lowered 5 by over 0.1 eV. In a small cell, VASP's HSE06 repeated 172 sums of the two relaxation energies to 0.3% of their mean in the wider gaps, and to 0.5% in the narrower. In one more it ended in another electronic state, and was 55% higher. A barrier that rests on an extended curve is rough. Searching 47 defects again, with three times the random moves, found a state that was over 0.1 eV lower at 5 of their 154 stable charges (3%), all in oxides.", "definitions": "Q is the mass-weighted distance along the straight line from the higher charge's minimum (x = 0) to the lower's (x = 1). A charge's relaxation energy is its energy at the other's structure above its own minimum. Its phonon energy is from the cell's curvature along Q about that minimum, and its Huang–Rhys factor counts the phonons in its relaxation. A barrier on the curves is the least classical energy at which the two states meet, with the carrier at its band's edge. Tunnelling or a crossing off the line can make a real activation energy far lower, and a repulsive centre's field adds to it. Marcus's is (released − λ)²/4λ, for the mean relaxation energy λ, where the two are within twofold. A capture is inverted if it releases more than the final charge's relaxation energy. Light's energies are vertical ones, between the level and that band's edge. They're given where they lie in the gap and both charges keep the carrier on the defect, and don't show that it glows. A width is at half height, for a Gaussian. It takes one vibration along the line for all those in the cell, and so is narrower than they would give wherever soft and stiff ones both take part. A cross-section is for direct capture by many phonons alone, into one final structure, and is the coefficient over √(3kT/m), with the density-of-states mass. It leaves out capture through excited or hydrogen-like states, other vibrations, Auger capture and light, so a real one can be far larger. The carrier is taken to be in its band, though many oxides trap holes by themselves. A host's atom between the sites, with an empty site beside it, has sometimes just swung aside by about 1 Å, with its bonds whole. A small v is a vacancy.", "notes_with_values_in_HSE06_unless_they_name_another_method": ["In this host HSE06 traps a hole with no defect, about 0.11 eV from its band's edge. So a defect binds one only by as much as its level is deeper than that.", "Some of these results are doubtful; see the notes after them."], "band_gap_eV": {"HSE06": 5.72, "DD-r²SCAN": 6.58, "HISS": 6.58, "r²SCAN": 4.59}, "level_above_valence_band_eV": {"HSE06": 4.48, "DD-r²SCAN": 4.95, "HISS": 5.17, "r²SCAN": 3.66}, "distance_between_the_minima_u½Å": {"HSE06": 3.38, "DD-r²SCAN": 3.44, "HISS": 3.46, "r²SCAN": 3.3}, "longest_move_of_an_atom_Å": {"HSE06": 0.23, "DD-r²SCAN": 0.24, "HISS": 0.24, "r²SCAN": 0.22}, "part_of_each_relaxation_energy_from_ions_beyond_the_cell_eV": 0.28, "states": [{"charge": 3, "net_spin_μB": 0, "structure_in_HSE06": "One Hf lies between the sites, with 6 O at 1.99 to 2.29 Å and 1 P at 2.55 Å. One P lies between the sites, with 2 O at 1.63 to 1.66 Å and 2 Hf at 2.55 to 2.65 Å. A 4-fold site of O is empty, 3.27 Å from the Hf and 1.52 Å from the P. A 7-fold site of Hf is empty, 1.42 Å from the Hf and 1.17 Å from the P. The two empty sites are 2.24 Å apart. Those two atoms are 2.55 Å apart.", "relaxation_energy_eV": {"HSE06": 1.17, "DD-r²SCAN": 1.23, "HISS": 1.27, "r²SCAN": 1.1}, "phonon_energy_meV": {"HSE06": 25, "DD-r²SCAN": 25, "HISS": 26, "r²SCAN": 25}, "Huang_Rhys_factor": {"HSE06": 39.0, "DD-r²SCAN": 41.0, "HISS": 42.0, "r²SCAN": 37.0}}, {"charge": 2, "net_spin_μB": 1, "structure_in_HSE06": "One Hf lies between the sites, with 6 O at 1.99 to 2.29 Å and 1 P at 2.56 Å. A 4-fold site of O is empty, 3.27 Å from the Hf and 1.59 Å from the P. A 7-fold site of Hf is empty, 1.42 Å from the Hf and 1.18 Å from the P. The two empty sites are 2.24 Å apart. Those two atoms are 2.56 Å apart.", "relaxation_is_a_rough_one_from_an_extended_curve_in": "r²SCAN", "relaxation_energy_eV": {"HSE06": 1.02, "DD-r²SCAN": 1.09, "HISS": 1.12, "r²SCAN": 0.94}, "phonon_energy_meV": {"HSE06": 26, "DD-r²SCAN": 26, "HISS": 27, "r²SCAN": 25}, "Huang_Rhys_factor": {"HSE06": 32.0, "DD-r²SCAN": 34.0, "HISS": 35.0, "r²SCAN": 30.0}}], "electron_capture": {"reaction": "P_O(+3) + e⁻ → P_O(+2)", "centre": "attractive", "energy_released_eV": {"HSE06": 1.23, "DD-r²SCAN": 1.63, "HISS": 1.41, "r²SCAN": 0.92}, "barrier_rests_on_an_extended_curve_in": "HSE06, DD-r²SCAN, HISS and r²SCAN", "barrier_on_the_curves_eV": {"HSE06": 0.01, "DD-r²SCAN": 0.06, "HISS": 0.03, "r²SCAN": 0.0}, "Marcus's_barrier_eV": {"HSE06": 0.0, "DD-r²SCAN": 0.05, "HISS": 0.01, "r²SCAN": 0.0}, "emitted_light_eV": {"HSE06": 0.22, "DD-r²SCAN": 0.54, "HISS": 0.28}, "absorbed_light_that_frees_the_carrier_eV": {"HSE06": 2.4, "DD-r²SCAN": 2.86, "HISS": 2.68, "r²SCAN": 2.02}, "doubts_on_the_cross_section": "A value over 2.7e-14 cm² passes what s-wave scattering allows at 300 K, so it only shows that the capture is very fast.", "direct_multiphonon_cross_section_at_300_K_cm²": {"HSE06": 3.3e-13, "DD-r²SCAN": 9e-14, "HISS": 2.3e-13, "r²SCAN": 3.9e-13}, "its_range_among_the_hybrids_in_decades": 0.6, "in_HSE06": {"coupling_eV_per_u½Å": 0.02, "coupling_taken_at": "P_O(+2)", "Sommerfeld_factor_at_300_K": 31.0, "coefficient_at_300_K_cm³_per_s": 3.1e-06, "cross_section_cm²": {"150 K": 6.7e-13, "450 K": 2.1e-13}, "its_activation_energy_near_300_K_eV": -0.03}}, "hole_capture": {"reaction": "P_O(+2) + h⁺ → P_O(+3)", "centre": "repulsive", "energy_released_eV": {"HSE06": 4.48, "DD-r²SCAN": 4.95, "HISS": 5.17, "r²SCAN": 3.66}, "barrier_on_the_curves_eV": {"HSE06": "over 2.5", "DD-r²SCAN": "over 2.5", "HISS": "over 2.5"}, "Marcus's_barrier_eV": {"HSE06": "over 2.5", "DD-r²SCAN": "over 2.5", "HISS": "over 2.5", "r²SCAN": 1.71}, "emitted_light_eV": {"HSE06": 3.31, "DD-r²SCAN": 3.72, "HISS": 3.9, "r²SCAN": 2.56}, "its_width_at_0_K_eV": {"HSE06": 0.51, "DD-r²SCAN": 0.52, "HISS": 0.53, "r²SCAN": 0.5}, "absorbed_light_that_frees_the_carrier_eV": {"HSE06": 5.5, "DD-r²SCAN": 6.04, "HISS": 6.29}, "doubts_on_the_cross_section": "In HSE06 the capture releases over three times its relaxation energy, where one vibration gives far too little, and other routes usually take over. The coupling along the line is very weak, as it is where symmetry forbids it, so other vibrations, or a band just past the edge, may carry the capture. A point charge overstates the repulsion of so heavy or weakly screened a carrier.", "direct_multiphonon_cross_section_at_300_K_cm²": {"HSE06": "under 1e-24", "DD-r²SCAN": "under 1e-24", "HISS": "under 1e-24", "r²SCAN": "under 1e-24"}, "in_HSE06": {"coupling_eV_per_u½Å": 0.0019, "coupling_taken_at": "P_O(+2)", "Sommerfeld_factor_at_300_K": 6.9e-06}}, "agreement_between_methods": {"the_level_lies": {"in the gap's upper half": "HSE06, DD-r²SCAN, HISS and r²SCAN"}, "the_lower_barrier_on_the_curves_is": {"the electron's": "HSE06, DD-r²SCAN, HISS and r²SCAN"}, "the_electron's_capture_is": {"inverted": "HSE06, DD-r²SCAN and HISS", "not inverted": "r²SCAN"}, "the_hole's_capture_is": {"inverted": "HSE06, DD-r²SCAN, HISS and r²SCAN"}, "range_of_λ_among_the_hybrids_as_percent_of_its_mean": 9}, "atoms_in_HSE06": {"orbital_that_takes_the_carrier": "By Löwdin's projections at x = 0.5 and one k-point, which can make like atoms differ, it has 28% on Hf3 (mostly d), 20% on Hf2 (mostly d), 17% on Hf4 (mostly d) and 5% on P1 (mostly p), and 4% on the half of the atoms that is furthest from the defect.", "bonds_and_near_distances_that_change_most_Å_from_+3_to_+2": ["Hf3–Hf4 3.67 → 3.48", "Hf7–O8 2.509 → 2.321", "Hf2–Hf3 3.56 → 3.40", "Hf5–O8 2.260 → 2.167", "Hf3–P1 2.653 → 2.573", "Hf6–O10 2.174 → 2.096", "Hf3–O11 1.996 → 2.069", "Hf3–O2 2.309 → 2.372"], "columns": "atom | place at x = 0, in Å from the defect's middle | move to x = 1, in Å | moments at x = 0 and 1, in μB | Bader charges likewise", "nearest_atoms": ["Hf1 | 0.98 -0.23 -1.44 | -0.01 0.00 0.01 | 0.00 -0.01 | 2.60 2.59", "P1 | -0.29 -0.33 0.78 | 0.02 -0.07 0.02 | 0.00 0.07 | 1.05 0.96", "O1 | 0.80 -1.02 1.78 | 0.06 -0.09 -0.03 | 0.00 0.02 | -1.50 -1.50", "O2 | -1.38 -1.58 0.82 | 0.02 -0.09 -0.04 | 0.00 0.03 | -1.50 -1.49", "O3 | 1.39 -2.13 -0.97 | 0.00 -0.01 -0.01 | 0.00 0.00 | -1.33 -1.33", "O4 | 2.05 0.57 0.03 | 0.01 0.00 -0.01 | 0.00 0.00 | -1.34 -1.34", "O5 | -0.53 1.09 -1.80 | 0.01 0.01 0.04 | 0.00 0.00 | -1.40 -1.40", "O6 | 2.18 1.26 -2.46 | 0.00 0.00 0.00 | 0.00 0.00 | -1.39 -1.40", "Hf2 | -0.21 2.55 2.45 | -0.07 -0.01 -0.07 | 0.00 0.20 | 2.73 2.58", "O7 | 1.70 -1.05 -3.39 | 0.00 0.00 0.00 | 0.00 0.00 | -1.40 -1.40", "O8 | -1.29 3.27 0.72 | -0.04 0.23 -0.02 | 0.00 0.04 | -1.43 -1.45", "O9 | -0.84 -1.51 -2.02 | 0.00 0.01 -0.01 | 0.00 0.00 | -1.39 -1.40", "Hf3 | -2.60 -0.07 2.07 | 0.08 0.07 -0.07 | 0.00 0.26 | 2.67 2.46", "O10 | -3.04 0.60 0.12 | -0.05 -0.06 -0.07 | 0.00 0.03 | -1.37 -1.38", "Hf4 | -2.12 2.12 -0.83 | 0.03 0.00 0.11 | 0.00 0.18 | 2.77 2.66", "Hf5 | 0.20 4.66 -0.26 | 0.00 0.03 -0.02 | 0.00 0.01 | 2.79 2.78", "O11 | -4.21 -1.16 1.63 | 0.01 0.02 0.00 | 0.00 0.01 | -1.35 -1.36", "Hf6 | -4.89 -0.48 -0.27 | 0.00 -0.01 0.01 | 0.00 0.01 | 2.79 2.78", "Hf7 | -2.49 5.11 1.93 | 0.02 0.00 -0.02 | 0.00 0.01 | 2.77 2.77"]}, "curves_in_HSE06": {"columns": "x | Q in u½Å | the cell's energy in eV above its own minimum, of P_O(+3) | of P_O(+2). Brackets mark a point that the curve leaves out, as one charge's electrons are changing their state there or before it, and a dash one that wasn't obtained.", "points": ["-1.79 | -6.06 | 2.597 | –", "-1.31 | -4.41 | 1.395 | –", "-0.85 | -2.86 | 0.594 | –", "-0.40 | -1.36 | 0.136 | (0.889)", "0.00 | 0.00 | 0.000 | (0.732)", "0.25 | 0.84 | 0.054 | 0.455", "0.50 | 1.69 | 0.218 | 0.214", "0.75 | 2.53 | 0.494 | 0.056", "1.00 | 3.38 | 0.886 | 0.000", "1.40 | 4.74 | 1.764 | 0.154", "1.79 | 6.04 | 2.901 | 0.612", "2.18 | 7.35 | 4.344 | 1.410", "2.58 | 8.71 | 6.142 | 2.609"]}, "host_crystal": {"primitive_cell_Å": ["5.1136 0.0000 -0.0068", "0.0000 5.1816 0.0000", "-0.8647 0.0000 5.2237"], "supercell_matrix": [[-1, 2, -1], [1, 2, 1], [2, -1, -1]], "nearest_image_Å": 12.4, "means_over_directions_in_r²SCAN": {"optical_permittivity": 4.55, "static_permittivity": 17.6, "mean_longitudinal_optical_phonon_meV": 83}, "masses_of_one_band_and_valley_in_HSE06": {"electron": {"density_of_states": 1.6, "harmonic_mean": 1.3}, "hole": {"density_of_states": 3.1, "harmonic_mean": 2.7}}}, "notes_on_the_results": {"notes_with_values_in_HSE06_unless_they_name_another_method": ["In P_O(+3), P has left its site.", "This P_O(+2) lies 0.75 eV above the lowest that was found at that charge, which lies on site 2 of O's 2 kinds (3 Hf at a mean 2.08 Å in the crystal). The level between the two charges' lowest states, which needs a change of site, is at 3.74 eV from the valence band's edge.", "In P_O(+2), P has left its site.", "P_O(+2) is never the lowest charge (a negative U), by at least 0.56 eV: +3 and +1 are equal at 3.17 eV from the valence band's edge, though their lowest states and its own aren't all on one kind of site.", "In HSE06 and DD-r²SCAN the carrier changes its orbital on the defect between the minima. The curves keep to one orbital, so barriers beyond that change are less sure."]}, "run_times": ["HSE06 relaxation and search for lower electronic states in our DFT code, 4 runs (144 atoms): 33 to 37 s each on one H200.", "HSE06 in our DFT code: both charges' relaxations, the points of both curves, and the searches for lower electronic states (144 atoms): 221 s on one H200.", "HSE06 relaxation of the perfect supercell, and band edges in the primitive cell, in our DFT code (144 atoms): 19 s on one H200.", "HSE06 electron–phonon couplings with the band edges in our DFT code (144 atoms): 146 s on one H200.", "DD-r²SCAN in our DFT code: both charges' relaxations, the points of both curves, and the searches for lower electronic states (144 atoms): 298 s on one H200.", "DD-r²SCAN relaxation of the perfect supercell, and band edges in the primitive cell, in our DFT code (144 atoms): 17 s on one H200.", "HISS in our DFT code: both charges' relaxations, the points of both curves, and the searches for lower electronic states (144 atoms): 297 s on one H200.", "HISS relaxation of the perfect supercell, and band edges in the primitive cell, in our DFT code (144 atoms): 49 s on one H200.", "r²SCAN in our DFT code: both charges' relaxations, the points of both curves, and the searches for lower electronic states (144 atoms): 2,337 s on 32 vCPUs (Intel Xeon).", "r²SCAN relaxation of the perfect supercell, and band edges in the primitive cell, in our DFT code (144 atoms): 20 s on 32 vCPUs (AMD EPYC)."]}